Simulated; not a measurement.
{"formula": "Rb4IO6", "space_group": "R-3c", "property": "relaxed structure and formation energy", "method": {"name": "r²SCAN", "program": "dft", "known_error": "On oxides and halides in our tests, it missed measured formation enthalpies by 0.07 eV per atom and volumes by 1% on average. Its competing phases and elements may have used any of our builds. Put on one zero, their energies agreed within 0.13 meV per atom in nine of ten, but about one magnetic run in fifty ended in another state."}, "notes": ["A learned potential took the relaxation's first steps, and DFT finished it. No distortion of lower symmetry was looked for, except any that an order of spins or orbitals brings, so the crystal may be unstable against one.", "The values with spin–orbit coupling rest on a further run, with no atom moved and the spins started along c. All the others leave it out.", "The hull is built from a list of measured and predicted phases of these elements, in the same method. Most of those were relaxed by a learned potential and then loosely by DFT, which in a few left the potential's cell as it was.", "The states at the Fermi level are averaged over about 0.1 eV.", "A label such as Rb1 counts that element's sites, in the structure's order.", "The formation energy is relative to bcc Rb, solid I₂ and O₂ molecules.", "Our list of phases has no other structure of this formula, so none was compared.", "Without a U, r²SCAN can turn an insulating oxide or halide with moments into a metal.", "r²SCAN can give a metal moments that are too large, or that the real one lacks, and can choose the wrong order."], "caution": "Some of these results are doubtful; see the notes after them.", "structure": {"cell": {"a": 10.622, "c": 13.708}, "sites": [["Rb", "6a", 0, 0, 0.25], ["Rb", "18e", 0.349, 0, 0.25], ["I", "6b", 0, 0, 0], ["O", "36f", 0.0123, 0.1513, 0.4207]], "relaxed_in": "r²SCAN", "before_relaxation": {"source": "a calculated one from the Alexandria database", "space_group": "R-3c", "cell": {"a": 10.859, "c": 13.939}, "sites": [["Rb", "6a", 0, 0, 0.25], ["Rb", "18e", 0.3588, 0, 0.25], ["I", "6b", 0, 0, 0], ["O", "36f", 0.0152, 0.1512, 0.4208]]}}, "values": {"formation_energy_eV_per_atom": -1.188, "energy_above_hull_meV_per_atom": 43, "cohesive_energy_eV_per_atom": 3.12, "band_gap_eV": 0.0, "states_at_fermi_level_per_eV_per_atom": 0.59, "unenhanced_sommerfeld_coefficient_mJ_per_K2_per_mol_of_atoms": 1.38, "density_g_per_cm3": 4.2, "volume_Å3_per_atom": 20.29, "magnetic_order": "ferromagnetic", "kind_of_order_is_decided_in_this_method": false, "net_moment_μB_per_formula_unit": 1.0, "formation_energy_with_spin_orbit_eV_per_atom": -1.18, "band_gap_with_spin_orbit_eV": 0.0, "states_at_fermi_level_with_spin_orbit_per_eV_per_atom": 0.59, "dimensions_of_bonding": 3, "is_polar": false, "nearest_neighbours_Å": {"I–O": 1.89, "Rb–O": 2.8}, "neighbours": {"Rb1": "6 O at 2.80 Å", "Rb2": "8 O at 2.94 to 3.19 Å", "I": "6 O at 1.89 Å [IO₆ octahedron]", "O": "1 I at 1.89 Å and 5 Rb at 2.80 to 3.19 Å"}, "shortest_distances_of_other_pairs_Å": {"Rb–Rb": 3.71}, "lowest_mixture_of_other_formulas": [{"formula": "Rb3IO5", "space_group": "Cmcm", "share_of_atoms": 0.545, "formation_energy_eV_per_atom": -1.237, "structure_is_from": "the Materials Project"}, {"formula": "Rb5IO6", "space_group": "C2/m", "share_of_atoms": 0.364, "formation_energy_eV_per_atom": -1.295, "structure_is_by_analogy": true}, {"formula": "RbO2", "space_group": "Immm", "share_of_atoms": 0.091, "formation_energy_eV_per_atom": -0.936, "structure_is_by_analogy": true}], "energy_above_that_mixture_meV_per_atom": 43}, "notes_on_the_results": {"notes": ["Another state ties with parallel spins, which are shown by convention.", "The relaxed crystal is itself among the listed phases, one from Alexandria.", "The magnetic order is undecided, since the lowest states are too close to rank with confidence.", "Any gap is under 0.05 eV. Its Fermi level lies about 0.1 eV below a gap of about 2.7 eV, with 2 holes between them for every 22 atoms."]}, "run_times": {"relaxation_and_ground_state": ["The learned potential PET-MAD, first guess at the structure, which DFT may not use (22 atoms): 12 s on 4 vCPUs (AMD EPYC).", "r²SCAN single point, 34 runs: from 16 s (22 atoms, 54 k-points, light settings) to 3.7 min (22 atoms, 54 k-points, spin-polarised, light settings) on 4 vCPUs, summing to 46 min.", "r²SCAN single point, 10 runs (22 atoms, 54 k-points, spin-polarised, light settings): 11 to 26 s each on 16 vCPUs, summing to 3.0 min.", "r²SCAN relaxation (22 atoms, 108 k-points, spin-polarised, 5 steps): 15 s on 16 vCPUs (AMD EPYC).", "r²SCAN single point with band energies, 2 runs (22 atoms, 256 k-points, spin-polarised): 33 s (bands at 3 k-points) and 59 s (bands at 69 k-points) on 16 vCPUs (Intel Xeon).", "r²SCAN single point with density of states (22 atoms, 54 k-points, 432-point k-mesh for the density of states, spin-polarised): 58 s on 16 vCPUs (Intel Xeon).", "r²SCAN+SOC single point with density of states (22 atoms, 54 k-points, 432-point k-mesh for the density of states): 9.2 min on 16 vCPUs (Intel Xeon).", "Together these used 7.1 vCPU-hours."]}}